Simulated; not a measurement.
{"formula": "KTaO3", "space_group": "Pm-3m", "property": "the elastic constants, and the bulk, shear and Young's moduli", "method": {"name": "small strains, starting from the crystal as relaxed in AM05", "program": "VASP 6.6.1", "run_in": "AM05", "as_run": ["VASP strained the relaxed crystal, in AM05."], "in_general": "The cell is strained slightly along each independent direction, its atoms are relaxed, and the elastic constants are read from the stresses, in the ground state's own method and magnetic order. The moduli are Hill's means for a dense polycrystal at 0 K. They say how a perfect crystal gives at first, and nothing of when it yields or breaks. Our DFT code, VASP or ABINIT gives the forces and stresses, and our own scripts fit the constants to them. Outside our DFT code they also relax the atoms, and they correct VASP's stress for its cutoff."}, "notes": ["VASP strained the relaxed crystal, in AM05."], "structure": {"cell": {"a": 3.99}, "sites": [["K", "1a", 0, 0, 0], ["Ta", "1b", 0.5, 0.5, 0.5], ["O", "3c", 0, 0.5, 0.5]], "relaxed_in": "AM05", "starting_structure": "a measured one from the Crystallography Open Database"}, "values": {"bulk_modulus_in_GPa": 200, "shear_modulus_in_GPa": 128, "Young's_modulus_in_GPa": 317}, "notes_on_the_results": {"notes": ["Elastic constants in GPa (atoms relaxed under strains of about 1%): C₁₁ = 447, C₁₂ = 76.5, C₄₄ = 99.9.", "A polycrystal, by Hill's mean: bulk modulus 200 GPa, shear modulus 128 GPa, Young's modulus 317 GPa, Poisson's ratio 0.24."]}, "run_times": {"this_calculation": ["The learned potential PET-OMat, finite-difference Hessian to precondition DFT's relaxation, 2 runs (5 atoms): 1 s each on 4 vCPUs (AMD EPYC).", "VASP, AM05 relaxation in a fixed cell for the elastic constants, 2 runs (5 atoms, 250 k-points, 1 step): 14 to 19 s each on 16 vCPUs.", "Together these used 8.9 vCPU-minutes."]}}